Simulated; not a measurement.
{"formula": "Hf4GaC2Bi", "space_group": "P-6m2", "property": "optical response and colour of a metal", "method": {"name": "r²SCAN", "program": "dft", "known_error": "In our tests on 21 metals, its reflectance near 633 nm missed the measured one by 4 percentage points in the median, but by 19 to 28 in copper, TiN and AuAl₂, and in an earlier test by 38 in VN."}, "notes": ["The spectrum is that of independent particles, without local fields or spin–orbit coupling. The free electrons' damping isn't calculated, but taken as 0.1 eV. The transitions between bands are smeared by 0.1 eV, and their lifetimes, which would smooth peaks and dips, are left out.", "A reflectance is a flat surface's at normal incidence, and the colour is that of its mirror reflection in daylight. They and ε are means over polarisations. The film is free-standing and has that mean ε, and the sunlight is AM1.5G. The sphere is far smaller than the wavelength, and a value for a range is a mean over photon energy.", "The lowest plasmon is taken as the first energy at which ε₁ rises through zero with an ε₂ under 2, or under 5 if that zero is sharp. The strongest peak of energy loss can lie far higher. Over 8 eV ε₁ often grazes zero, so the plasmon can be many eV wide, and another zero could have counted. Its energy hasn't been tested against measurement."], "values": {"unscreened_plasma_energy_of_free_electrons_eV": 4.49, "least_unscreened_plasma_energy_over_polarisations_eV": 2.02, "polarisation_of_plasmon_and_onset": "across c", "lowest_plasmon_eV": 18.85, "interband_onset_eV": null, "reflectance_percent": {"450 nm": 45, "550 nm": 52, "633 nm": 54, "650 nm": 56}, "permittivity_at_633_nm": {"ε1": -1.1, "ε2": 16}, "interband_ε2": {"0.5 eV": 58, "0.75 eV": 48, "1 eV": 33, "1.25 eV": 28, "1.5 eV": 21, "2 eV": 16, "3 eV": 11, "5 eV": 11}, "plasmonic_quality_−ε1/ε2_at_633_nm": 0.07, "colour_CIELAB": {"L*": 77, "a*": 0, "b*": 6, "C*": 6}, "sunlight_absorbed_by_an_opaque_piece_percent": 42, "daylight_through_a_10_nm_film_percent": 29, "width_of_hyperbolic_range_eV": 0.0, "absorption_of_a_small_sphere_in_water_um2_per_um3": {"400 to 700 nm": 18, "700 to 1350 nm": 5.2}, "mean_interband_ε2_from_800_to_2500_nm": 36}, "structure": {"cell": {"a": 3.348, "c": 14.12}, "sites": [["Hf", "2g", 0, 0, 0.3284], ["Hf", "2h", "1/3", "2/3", 0.1565], ["Ga", "1a", 0, 0, 0], ["C", "2i", "2/3", "1/3", 0.2436], ["Bi", "1d", "1/3", "2/3", 0.5]], "relaxed_in": "r²SCAN", "starting_structure": "a calculated one from the Open Quantum Materials Database"}, "ground_state": {"method": "r²SCAN", "program": "dft", "energy_above_hull_meV_per_atom": 55, "magnetic_order": "none"}, "notes_on_the_results": {"notes": ["The free electrons' plasma energy is 4.49 eV (5.3 across c and 2.0 along c). The plasmon is given for light polarised across c, where the crystal conducts best. That polarisation's ε₁ first rises through zero at 2.90 eV, but with an ε₂ of 9.4 that is too damped to count as a plasmon. The lowest zero that is sharp, or has little loss, is the plasmon at 18.85 eV.", "For light polarised across c, the ε₂ of the transitions between bands is already over 1 at 0.3 eV, the lowest energy that is looked at, so no onset is given. A clear window, in which it stays under 1 just above the plasmon, is looked for only where the plasmon lies under 5 eV.", "At 633 nm, by axis, ε is −5.3 + 15i across c and 7.3 + 19i along c. Depending on the polarisation, it reflects 57% across c and 49% along c, a contrast of 9 points by the unrounded values.", "The absorption of a small sphere of it in water has no strong, clear peak between 0.5 and 5 eV, but rises to 47 μm² per μm³ by 5 eV. The sphere's plasmon needs ε₁ near −3.5 and a small ε₂.", "From 1.03 eV to 2.90 eV, ε₁ is negative for one polarisation and positive for another, and that is the widest of several such stretches. But to count as hyperbolic it has to be larger in size than ε₂ in both, and no such range is 0.05 eV wide. Within that stretch it comes nearest at 1.64 eV, where ε is −11 + 20i across c and 8.9 + 15i along c."]}, "run_times": {"this_property": ["r²SCAN single point with independent-particle optics (8 atoms, 507 k-points, 132 bands, k·p interpolation between the k-points): 84 s on 4 vCPUs (AMD EPYC)."]}}